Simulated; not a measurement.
{"material": "amorphous B₆₉Si₂₂Ge₉ oxide", "family": "silicate glasses and oxynitrides", "design": {"base": "B", "second": "Si", "second_percent": 22, "third": "Ge", "third_percent": 9, "fourth": null, "fourth_percent": 0, "nitrogen": 0}, "nominal_atomic_percent": {"B": 25.99, "Ge": 3.39, "O": 62.34, "Si": 8.29}, "method": "One cell of this glass, which learned potentials quenched from the melt and DFT then relaxed. One cell's values scatter about the glass's. Springs kept the hot anions from pairing. So fast a quench leaves more disorder than a real glass has, and the composition may really crystallise or unmix. VASP then calculated the cells in r²SCAN+rVV10 at one k-point, without spin. A cell counts as relaxed if no force is over 0.15 eV/Å. A learned potential proposes how the ions follow a strain or a field, and directions in which it slides are pinned. That can leave one cell's modulus a fifth too high. The moduli are Voigt's averages, an upper bound. Neighbours are counted within 1.32 times the cation's usual distance to its three nearest anions, and their means are over the cations. The mean bond length averages each kind of bond's median. The formation energy is from the elements' crystals and molecules, whose runs had their own cutoff and k-meshes, with no correction. The electrons' responses are plain r²SCAN's. The spectrum is of independent electrons on a finer mesh, with the empty bands raised by HSE06's shift. Tauc's line is fitted where α is 30,000 to 200,000 per cm, and no gap is given where it ends well below the cells' lowest transitions. The index is at 633 nm, from ε∞ in a finite field, with that spectrum's dispersion.", "check_against_measurements": {"summary": "Against measurements on dense films and bulk glasses of oxides and oxynitrides, this method's mean error, and its root-mean-square error in a change, were: density 1% low and 5% (45 cases); Young's modulus 18% low and 21% (29 cases); index 1% high and 3% (34 cases); dielectric constant κ 3% low and 37% (76 cases); Tauc gap 13% low and 23% (31 cases, and 1 with no value). Over amorphous materials of all sorts, they were 1% high and 2% for 50 bond lengths, and 1% high and 13% for 53 coordination numbers. No formation energy or thermal conductivity was compared.", "properties": {"density": {"bar": "met", "least_change_taken_as_resolved": "12%"}, "Young's modulus": {"bar": "missed, with an error in a change of 21% (23% among films), against a bar of 11% and 64% for predicting no change", "least_change_taken_as_resolved": "26%"}, "refractive index": {"bar": "missed, with an error in a change of 4.1% among films, against a bar of 3.5% and 19% for predicting no change", "least_change_taken_as_resolved": "7%"}, "dielectric constant κ": {"bar": "missed, with an error in a change of 37% (45% among films), against a bar of 15% and 90% for predicting no change", "least_change_taken_as_resolved": "57%"}, "Tauc gap": {"bar": "missed, with an error in a change of 23%, against a bar of 9% and 39% for predicting no change", "least_change_taken_as_resolved": "26%"}, "mean bond length": {"bar": "missed, with an error in a change of 2.7% among films, against a bar of 2% and 22% for predicting no change", "least_change_taken_as_resolved": "4%"}, "mean coordination number": {"bar": "missed, with an error in a change of 13% (15% among films), against a bar of 10% and 69% for predicting no change", "least_change_taken_as_resolved": "17%"}}}, "atoms_in_the_cell": {"B": 26, "Ge": 4, "O": 63, "Si": 8}, "density_g_per_cm3": 2.084, "youngs_modulus_gpa": 17.221, "mean_coordination": 3.316, "mean_bond_length_angstrom": 1.481, "formation_energy_ev_per_atom": -2.497, "static_dielectric_constant": 3.497, "refractive_index": 1.461, "tauc_gap_ev": 7.019, "bulk_modulus_gpa": 15.09, "shear_modulus_gpa": 6.574, "electronic_dielectric_constant": 2.112, "hse06_gap_between_levels_at_gamma_ev": 6.964, "failures": [], "structure_from_the_learned_potential": {"cubic_cell_side_angstrom": 11.3, "positions_angstrom": {"B": [[9.138, 6.849, 7.767], [8.457, 6.807, 0.506], [11.15, 10.894, 4.524], [8.881, 10.466, 3.769], [5.551, 9.076, 6.885], [6.632, 4.779, 6.137], [6.601, 0.188, 4.415], [5.225, 9.301, 0.0], [6.111, 1.297, 8.388], [6.971, 5.573, 8.326], [3.32, 10.254, 1.388], [2.357, 0.904, 7.643], [0.809, 7.665, 3.128], [5.309, 4.439, 9.895], [1.701, 5.395, 3.161], [0.552, 10.858, 8.856], [5.805, 10.319, 9.067], [2.084, 11.154, 5.49], [3.404, 6.367, 4.576], [2.367, 1.241, 2.016], [7.061, 7.919, 0.775], [10.31, 6.245, 10.478], [2.425, 9.44, 3.662], [10.275, 4.054, 9.285], [4.888, 8.008, 5.587], [2.529, 4.842, 6.385]], "Ge": [[10.851, 4.885, 6.772], [0.21, 2.949, 2.431], [9.952, 8.856, 9.279], [4.841, 1.742, 3.115]], "O": [[0.368, 10.69, 3.256], [4.392, 7.308, 4.555], [4.423, 8.24, 6.899], [1.705, 11.183, 8.238], [3.53, 3.935, 6.64], [3.098, 1.821, 3.02], [11.255, 0.42, 9.744], [5.21, 2.164, 7.84], [5.465, 3.017, 4.123], [5.686, 9.368, 10.019], [9.705, 3.14, 10.08], [0.693, 6.308, 3.161], [1.43, 4.1, 2.877], [7.732, 7.064, 1.666], [6.429, 5.134, 9.493], [4.221, 4.177, 9.113], [6.762, 0.996, 5.498], [7.101, 3.533, 6.45], [8.304, 5.893, 8.303], [9.127, 2.053, 5.919], [6.444, 4.471, 2.204], [1.64, 8.345, 3.986], [7.822, 7.688, 10.912], [9.809, 10.742, 4.757], [9.448, 1.099, 0.33], [2.771, 10.366, 4.609], [2.999, 5.778, 3.408], [6.026, 8.825, 5.589], [5.293, 3.986, 11.172], [6.561, 5.206, 4.842], [0.705, 11.214, 5.525], [10.144, 4.444, 5.24], [2.776, 0.678, 6.345], [8.175, 3.338, 3.814], [10.282, 3.756, 7.962], [5.956, 8.644, 0.964], [0.019, 8.292, 2.218], [9.279, 9.944, 2.56], [7.569, 10.69, 3.91], [9.452, 5.954, 0.222], [1.129, 1.692, 1.664], [1.261, 4.584, 6.811], [5.751, 0.362, 9.328], [6.039, 9.953, 7.762], [5.414, 0.215, 3.713], [11.103, 10.38, 0.67], [0.05, 9.623, 8.558], [5.581, 2.023, 1.545], [8.91, 8.168, 8.064], [10.259, 3.443, 1.338], [10.641, 7.536, 10.206], [6.277, 5.632, 7.143], [2.817, 6.002, 5.749], [7.739, 3.067, 0.432], [7.41, 1.386, 7.954], [4.022, 9.816, 0.304], [2.666, 2.054, 8.313], [2.996, 9.423, 2.416], [10.84, 5.236, 9.729], [10.27, 6.518, 7.067], [2.875, 0.226, 1.278], [10.654, 2.299, 3.812], [9.185, 10.13, 10.21]], "Si": [[9.516, 3.049, 4.699], [6.274, 3.39, 1.001], [9.289, 2.712, 0.261], [7.602, 1.983, 6.453], [10.217, 11.206, 10.883], [6.688, 4.025, 3.732], [10.838, 9.83, 2.141], [3.879, 3.077, 7.973]]}}, "structure_relaxed_by_dft": {"cubic_cell_side_angstrom": 11.287, "positions_angstrom": {"B": [[9.177, 6.785, 7.786], [8.546, 6.81, 0.612], [11.117, 10.923, 4.448], [8.835, 10.501, 3.703], [5.501, 9.029, 6.834], [6.657, 4.786, 6.214], [6.569, 0.206, 4.439], [5.305, 9.29, 0.058], [6.156, 1.25, 8.402], [7.023, 5.542, 8.416], [3.371, 10.26, 1.421], [2.362, 0.912, 7.571], [0.746, 7.645, 3.02], [5.312, 4.436, 9.946], [1.659, 5.386, 3.04], [0.519, 10.863, 8.782], [5.827, 10.235, 9.072], [2.075, 11.141, 5.424], [3.385, 6.343, 4.434], [2.352, 1.243, 2.083], [7.13, 7.909, 0.874], [10.342, 6.23, 10.498], [2.386, 9.379, 3.618], [10.209, 4.064, 9.28], [4.846, 8.008, 5.482], [2.594, 4.807, 6.346]], "Ge": [[10.919, 4.827, 6.78], [0.18, 2.928, 2.373], [9.938, 8.83, 9.253], [4.757, 1.776, 3.232]], "O": [[0.347, 10.691, 3.181], [4.353, 7.317, 4.44], [4.38, 8.178, 6.807], [1.659, 11.198, 8.146], [3.622, 3.939, 6.639], [3.009, 1.828, 3.149], [11.177, 0.457, 9.639], [5.251, 2.126, 7.872], [5.439, 3.04, 4.224], [5.751, 9.305, 10.052], [9.436, 3.268, 10.039], [0.636, 6.286, 3.005], [1.4, 4.078, 2.816], [7.818, 7.069, 1.775], [6.461, 5.105, 9.573], [4.259, 4.14, 9.13], [6.778, 0.993, 5.532], [7.14, 3.535, 6.506], [8.361, 5.844, 8.384], [9.149, 2.046, 5.92], [6.367, 4.511, 2.292], [1.57, 8.298, 3.91], [7.896, 7.681, 10.994], [9.772, 10.779, 4.684], [9.371, 1.124, 0.232], [2.735, 10.289, 4.583], [2.958, 5.803, 3.253], [5.975, 8.85, 5.517], [5.243, 4.036, 11.24], [6.555, 5.225, 4.924], [0.697, 11.258, 5.438], [10.233, 4.394, 5.231], [2.788, 0.675, 6.274], [8.152, 3.372, 3.859], [10.335, 3.703, 7.973], [6.02, 8.634, 1.041], [11.246, 8.311, 2.13], [9.23, 9.992, 2.484], [7.521, 10.731, 3.85], [9.543, 5.964, 0.313], [1.123, 1.658, 1.659], [1.346, 4.571, 6.855], [5.798, 0.294, 9.322], [5.984, 9.854, 7.759], [5.342, 0.244, 3.802], [11.052, 10.412, 0.588], [0.055, 9.597, 8.54], [5.45, 2.077, 1.646], [8.924, 8.116, 8.031], [10.244, 3.42, 1.25], [10.644, 7.521, 10.18], [6.327, 5.63, 7.233], [2.825, 5.905, 5.593], [7.648, 3.035, 0.572], [7.459, 1.354, 7.973], [4.134, 9.876, 0.359], [2.701, 2.045, 8.257], [2.959, 9.378, 2.374], [10.842, 5.209, 9.738], [10.294, 6.444, 7.074], [2.95, 0.257, 1.376], [10.586, 2.27, 3.737], [9.13, 10.12, 10.134]], "Si": [[9.519, 3.039, 4.692], [6.184, 3.419, 1.099], [9.179, 2.734, 0.236], [7.631, 1.979, 6.48], [10.151, 11.222, 10.786], [6.658, 4.048, 3.808], [10.789, 9.854, 2.058], [3.934, 3.06, 7.97]]}}, "run_times": ["melt and quench on the learned potential PET-MAD-S 1.6 (with VASP's single points, to correct its pressure), 6 runs (98 to 101 atoms): 6,096 to 7,415 s each on 4 vCPUs (AMD EPYC).", "r²SCAN+rVV10 relaxation in VASP, 6 runs (98 to 101 atoms): 652 to 3,924 s each on 16 vCPUs (AMD EPYC, Intel Xeon).", "r²SCAN response to a field in VASP, 4 runs (98 to 101 atoms): 742 to 968 s each on 16 vCPUs (Intel Xeon).", "r²SCAN response to a field in VASP (again, by damped steps, as the Born charges had missed their sum rule), 3 runs (98 to 101 atoms): 1,365 to 2,674 s each on 16 vCPUs (AMD EPYC, Intel Xeon).", "r²SCAN+rVV10 force constants in VASP, 4 runs (98 to 101 atoms): 1,196 to 1,586 s each on 16 vCPUs (AMD EPYC).", "r²SCAN+rVV10 elastic constants in VASP, 6 runs (98 to 101 atoms): 1,337 to 2,580 s each on 16 vCPUs (AMD EPYC, Intel Xeon).", "HSE06 levels in VASP, 4 runs (98 to 101 atoms): 111 to 211 s each on 16 vCPUs (AMD EPYC, Intel Xeon).", "r²SCAN optical spectrum in VASP, 4 runs (98 to 101 atoms): 444 to 508 s each on 16 vCPUs (AMD EPYC, Intel Xeon)."]}